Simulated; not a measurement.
{"formula": "NiRhSi", "space_group": "Pnma", "property": "relaxed structure and formation energy", "method": {"name": "r²SCAN", "program": "dft", "known_error": "On alloys and other crystals with few anions or none in our tests, it missed measured formation enthalpies by 0.05 eV per atom and volumes by 1.5% on average. Its competing phases and elements may have used any of our builds. Put on one zero, their energies agreed within 0.13 meV per atom in nine of ten, but about one magnetic run in fifty ended in another state."}, "notes": ["A learned potential took the relaxation's first steps, and DFT finished it. No distortion of lower symmetry was looked for, except any that an order of spins or orbitals brings, so the crystal may be unstable against one.", "The hull is built from a list of measured and predicted phases of these elements, in the same method. Most of those were relaxed by a learned potential and then loosely by DFT, which in a few left the potential's cell as it was.", "In our tests the cohesive energies of 22 transition metals missed by 0.4 eV per atom on average, and a compound carries its elements' errors in proportion.", "The states at the Fermi level are averaged over about 0.1 eV.", "The formation energy is relative to ferromagnetic fcc Ni, fcc Rh and diamond Si."], "values": {"formation_energy_eV_per_atom": -0.722, "energy_above_hull_meV_per_atom": 0, "cohesive_energy_eV_per_atom": 5.64, "band_gap_eV": 0.0, "states_at_fermi_level_per_eV_per_atom": 0.63, "unenhanced_sommerfeld_coefficient_mJ_per_K2_per_mol_of_atoms": 1.49, "density_g_per_cm3": 8.81, "volume_Å3_per_atom": 11.92, "magnetic_order": "none", "dimensions_of_bonding": 3, "is_polar": false, "nearest_neighbours_Å": {"Ni–Si": 2.26, "Rh–Si": 2.44}, "neighbours": {"Ni": "4 Si (1 at 2.26, 1 at 2.28 and 2 at 2.31 Å), 2 Ni at 2.55 Å and 6 Rh at 2.70 to 2.79 Å [distorted cuboctahedron]", "Rh": "5 Si (1 at 2.44, 2 at 2.46 and 2 at 2.57 Å), 6 Ni at 2.70 to 2.79 Å and 4 Rh (2 at 3.00 and 2 at 3.09 Å)", "Si": "4 Ni (1 at 2.26, 1 at 2.28 and 2 at 2.31 Å) and 5 Rh (1 at 2.44, 2 at 2.46 and 2 at 2.57 Å)"}, "shortest_distances_of_other_pairs_Å": {"Si–Si": 3.29}, "lowest_mixture_of_other_formulas": [{"formula": "Ni3RhSi2", "space_group": "Pmc2_1", "share_of_atoms": 0.5, "formation_energy_eV_per_atom": -0.628, "structure_is_from": "Alexandria"}, {"formula": "Rh3Si2", "space_group": "P-3m1", "share_of_atoms": 0.417, "formation_energy_eV_per_atom": -0.858, "structure_is_from": "the Materials Project"}, {"formula": "Ni", "share_of_atoms": 0.083}], "energy_above_that_mixture_meV_per_atom": -50}, "structure": {"cell": {"a": 5.638, "b": 3.638, "c": 6.97}, "sites": [["Ni", "4c", 0.1425, 0.25, 0.0569], ["Rh", "4c", 0.0371, 0.25, 0.6765], ["Si", "4c", 0.2508, 0.25, 0.3721]], "relaxed_in": "r²SCAN", "before_relaxation": {"source": "a guess, made by putting other elements into another crystal's structure, and relaxing or resizing it with learned potentials", "space_group": "Pnma", "cell": {"a": 5.664, "b": 3.647, "c": 6.941}, "sites": [["Ni", "4c", 0.1415, 0.25, 0.0578], ["Rh", "4c", 0.0376, 0.25, 0.6752], ["Si", "4c", 0.2511, 0.25, 0.373]]}}, "notes_on_the_results": {"notes": ["Learned potentials relaxed some other structures of this formula and put them higher, and DFT didn't calculate them, so one may still be lower. Of those with another symmetry than this one, the nearest is in space group P4/nmm, and is estimated to lie about 35 meV per atom higher.", "The relaxed crystal is itself among the listed phases, one built by analogy with a form of ScNiSi.", "No lower state came from starting with parallel or opposed spins."]}, "run_times": {"relaxation_and_ground_state": ["The learned potential PET-OMat, first guess at the structure, which DFT may not use (12 atoms): 11 s on 4 vCPUs (AMD EPYC).", "r²SCAN single point, 9 runs (12 atoms): from 8 s (224 k-points, light settings) to 30 s (224 k-points, spin-polarised, light settings) on 4 vCPUs (AMD EPYC), summing to 2.7 min.", "r²SCAN single point, 3 runs (spin-polarised, light settings): from 9 s (12 atoms, 224 k-points) to 19 s (24 atoms, 120 k-points) on 16 vCPUs (AMD EPYC), summing to 45 s.", "r²SCAN relaxation (12 atoms, 280 k-points, 5 steps): 11 s on 16 vCPUs (AMD EPYC).", "r²SCAN single point with band energies (12 atoms, 320 k-points, bands at 270 k-points): 12 s on 16 vCPUs (AMD EPYC).", "Together these used 30 vCPU-minutes."]}}